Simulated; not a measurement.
{"formula": "Mg6Pd5Au", "space_group": "Cmmm", "property": "Mössbauer parameters", "of": {"nucleus": "197Au"}, "method": {"name": "r²SCAN", "program": "dft", "known_error": "Those of linear gold(I) were 11 to 38% too small, and those of square-planar gold(III) up to 1.9 mm/s off, most of all where the measured one is near zero."}, "notes": ["Spin–orbit coupling is left out, which can move the gradients at and beside Au. In our tests it moved some heavy elements' by next to nothing, and Bi's in Bi₂Se₃ by over half.", "The line was fitted to shifts from −1.47 to +2.45 mm/s, so one outside that range may be further off."], "structure": {"cell": {"a": 4.498, "b": 13.495, "c": 6.324}, "sites": [["Mg", "4k", 0, 0, 0.2455], ["Mg", "8n", 0, 0.3315, 0.2477], ["Pd", "2b", 0.5, 0, 0], ["Pd", "4i", 0, 0.166, 0], ["Pd", "4j", 0, 0.1669, 0.5], ["Au", "2c", 0.5, 0, 0.5]], "relaxed_in": "r²SCAN", "starting_structure": "a calculated one from the Alexandria database"}, "values": {"sites": {"Au": {"isomer_shift_mm_per_s": null, "quadrupole_splitting_mm_per_s": 0.1}}}, "ground_state": {"method": "r²SCAN", "program": "dft", "energy_above_hull_meV_per_atom": 2, "magnetic_order": "none"}, "notes_on_the_results": {"notes": ["The parameters are for atoms at rest. Velocities are for the γ ray of 77.3 keV. The splitting has the sign of eQVzz, for the ground level's tabulated quadrupole moment Q of +547 mb (Stone, IAEA, INDC(NDS)-0833, 2021).", "At Au the isomer shift comes out as +4.50 mm/s.", "At Au, a coarser mesh of k-points changes the quadrupole splitting by 0.07 mm/s.", "So its gradient, in 10²¹ V/m², isn't given as a value: Vzz = +0.94 along b and η = 0.09.", "By Löwdin's projections in the DFT code, Au's d orbitals hold 9.82 electrons, and dxy + dx²−y² − (dxz + dyz)/2 − dz² is 0.00, with z along the axis of Vzz. These counts move charge from anions to cations, so they compare only between sites with like neighbours, and to about 0.03 electron. A positive imbalance makes Vzz more positive, but uneven p orbitals, which aren't counted, often outweigh it.", "The isomer shift is against a source in Pt, from the density at the nucleus by a straight line that is fitted to the measured shifts of 12 sites. It misses those by nearly a fifth of their range, so the shift isn't given as a value."]}, "run_times": {"this_property": ["r²SCAN single point with electric field gradients (12 atoms, 960 k-points): 1.7 min on 4 vCPUs (Intel Xeon).", "r²SCAN single point with electric field gradients on a coarser k-mesh as a check (12 atoms, 480 k-points): 23 s on 4 vCPUs (Intel Xeon).", "r²SCAN single point (12 atoms, 480 k-points): 15 s on 16 vCPUs (AMD EPYC).", "Together these used 12 vCPU-minutes."]}}